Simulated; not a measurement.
{"formula": "Ca2ZnN2", "space_group": "I4/mmm", "property": "point defect", "of": {"defect": "Zn on N's site"}, "method": {"name": "r²SCAN supercell at one k-point, searched from several starting structures in PBEsol, relaxed in VASP, given its energies by single points in our DFT code, corrected for its size, and set against HSE06's band edges", "program": "VASP 6.6.1 for the supercells' structures, with our DFT code for their energies, our DFT code for the band edges and the permittivity, and pydefect 0.10.1 for the correction", "known_error": "This sort of defect wasn't checked systematically, but donors' levels deeper than 0.1 eV were 0.4 eV from measured ones on average, and anion vacancies' 0.6 eV; formation energies were 0.5 eV off for Schottky and Frenkel pairs, nearly all in halides, and a like calculation of neutral oxygen vacancies was 0.8 eV off. All those tests but the oxygen vacancies' had VASP's energies for the supercells, and not our DFT code's. The cells weren't relaxed again in our DFT code, which would usually change the energies only slightly."}, "notes": ["Charges from +3 to −3 were calculated, in a supercell of 60 atoms whose images lie 10.1 Å apart. There, at one mean-value k-point, away from Γ, VASP relaxed 21 defect structures with PBEsol, and then, with r²SCAN, the best at each charge that the defect held. A relaxation stops, often at its first step in the second functional, once it is predicted to gain under 4 meV more in the first or 8 meV in the second, and that gain is counted. One that runs out of steps may have up to 50 meV left. The size correction (after Kumagai and Oba) uses a static permittivity of 14.0 to 14.1 by axis.", "N₂ is taken as no richer than at 1000 K and 1 bar, and all else is at 0 K."], "structure": {"cell": {"a": 3.571, "c": 12.503}, "sites": [["Ca", "4e", 0, 0, 0.3369], ["Zn", "2a", 0, 0, 0], ["N", "4e", 0, 0, 0.1456]], "relaxed_in": "r²SCAN", "starting_structure": "a measured one from the Crystallography Open Database"}, "values": {"host_band_gap_eV": 1.65, "stable_charges": [3, 1, 0], "further_charges_may_be_stable": true, "transition_levels": [{"charges": "+3/+1", "above_valence_band_eV": 0.44, "below_conduction_band_eV": 1.21}, {"charges": "+1/0", "above_valence_band_eV": 1.21, "below_conduction_band_eV": 0.44}], "formation_energy_with_fermi_level_at_valence_band_top_eV": {"+3": 0.76, "+2": 1.42, "+1": 1.64, "0": 2.85, "-1": 4.59}, "formation_energy_with_fermi_level_in_mid_gap_eV": 2.46, "growth_for_these_energies": {"favours_the_defect": "most", "chemical_potentials_from_elements_at_0_K_eV": {"Zn": -0.19, "N": -1.46}, "in_equilibrium_with": ["solid Ca₂N from the Materials Project", "solid CaZn₅ from the Materials Project"]}, "opposite_growth": {"chemical_potentials_from_elements_at_0_K_eV": {"Zn": -0.48, "N": -1.03}, "in_equilibrium_with": ["N₂ gas at 1000 K and 1 bar", "solid Ca₃N₂ from the Materials Project"], "adds_to_formation_energy_eV": 0.72}, "unpaired_electrons": {"+3": 0, "+1": 0, "0": 1}}, "ground_state": {"method": "r²SCAN", "program": "our DFT code", "energy_above_hull_meV_per_atom": 0, "magnetic_order": "none"}, "notes_on_the_results": {"notes": ["Aligned by the mean electrostatic potential, HSE06's valence-band top lies 0.48 eV below r²SCAN's, and its conduction-band bottom 0.15 eV above r²SCAN's, whose gap is 1.01 eV with the supercell's settings. Unless it is said below, a deep level stays put while those edges move, so its depth changes by that edge's shift.", "The formation energies and levels are from single points in our DFT code with r²SCAN, at the same k-point, on the structures that VASP relaxed: the perfect cell's and the defect's at charges of +3, +2, +1, 0 and −1. The elements' energies are our DFT code's too, as the chemical potentials are. The structures, the spins, the orbitals that decide which states count and the relaxation that follows a capture are VASP's. So are r²SCAN's own gap and band edges above.", "The level (+3/+1) takes more than one electron at once (negative U), and there the charge +2 lies 0.22 eV higher. No negative state was found to be stable in the gap (though the crossing (0/−1) lies only 0.10 eV inside the conduction band).", "At a charge of 0, with one unpaired electron, it has 1 Zn at 2.23 Å and 5 Ca at 2.72 to 2.75 Å, where N had 1 Zn at 1.82 Å and 5 Ca at 2.39 to 2.53 Å. At a charge of +1, it has 1 Zn at 2.27 Å and 5 Ca at 2.69 to 2.75 Å, where N had 1 Zn at 1.82 Å and 5 Ca at 2.39 to 2.53 Å. At a charge of +3, it has 3 N at 1.98 to 2.02 Å and 3 Ca at 2.57 Å, where N had 1 Zn at 1.82 Å and 5 Ca at 2.39 to 2.53 Å (of which 2 Ca are now 4.23 to 4.29 Å away and 1 Zn is now 3.55 Å away), and lies 2.3 Å off the site.", "At a charge of +3 the defect can capture an electron from the conduction-band bottom, which frees 0.99 eV. Its luminescence isn't settled, since with the atoms held the charge of +2 didn't stay on the defect, so these numbers are only for information. The atoms then rearrange, by 18.9 amu^½ Å in mass-weighted distance, and give 0.47 eV to phonons, so the emission peaks at 0.52 eV. Of that relaxation, 0.18 eV is the correction for the cell's size, mostly for the ions' polarisation beyond it. The motion and its forces are only those within the cell. An atom moves by 1.5 Å or more, so that distance is too long if a like site lies nearer. By the forces that set off that motion, the phonons' mean energy is 23 meV, and so the Huang–Rhys factor is 21. That makes the band 0.24 eV wide at half its height in the cold, and 0.38 eV at 300 K. The two states' parabolas cross 0.15 eV up, which is the classical barrier to capture without light. Any error in HSE06's gap passes into these energies. This capture is at the level (+3/+2), 0.66 eV above the valence-band top and 0.99 eV below the conduction-band bottom. That isn't among the levels above, since the state at a charge of +2 misses being stable by 0.22 eV where it comes nearest. In that state, with one unpaired electron and 64% of the atoms' spin on two Zn and one N, it has 1 Zn at 2.24 Å and 5 Ca at 2.69 to 2.80 Å, where N had 1 Zn at 1.82 Å and 5 Ca at 2.39 to 2.53 Å.", "At a charge of −1, where it isn't stable, the last carriers may be the band's own, which only so small a cell holds near the defect. The level (+3/+1) lies inside r²SCAN's own valence band, and would leave the gap if it moved with that edge to HSE06's. No charge more positive than +3 was calculated, though it may reach one, so a level may be missing, and the formation energy too high. At a charge of +3 it has moved so far that it is really an interstitial beside a vacancy. Only the nearest neighbours are listed, so longer bonds may be left out.", "The remaining notes are on the crystal's structure and ground state.", "At its size, the gap in r²SCAN is typically 20 to 40% too narrow, by our tests, and can be under half the real one."]}, "run_times": {"this_property": ["Our DFT code, r²SCAN single point, 7 runs: from 5 s (5 atoms, 147 k-points) to 67 s (60 atoms, 1 k-point, spin-polarised, charged cell) on 4 vCPUs, summing to 4.3 min.", "Our DFT code, HSE06 single point with band energies (5 atoms, 243 k-points, bands at 4 k-points): 34 s on 16 vCPUs (AMD EPYC).", "Our DFT code, r²SCAN single point with band energies (5 atoms, 243 k-points, bands at 4 k-points): 5 s on 4 vCPUs (AMD EPYC).", "Our DFT code, r²SCAN DFPT Γ-point phonons, permittivity and Born charges with their ground state (5 atoms, 288 k-points, further k-points of its own for the field's response): 30 s on 4 vCPUs (Intel Xeon 6975P-C).", "pydefect, finite-size charge corrections, 25 runs: 2 to 3 s each on 4 vCPUs, summing to 61 s.", "Its runs, timed or not, include those on the perfect crystal, and any on an element, but not those behind its hull of competing phases."]}}